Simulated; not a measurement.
{"formula": "Nd2ONCl", "space_group": "P3m1", "property": "effective masses", "method": {"name": "r²SCAN without spin–orbit coupling or phonons, as the bare bands' conductivity masses, averaged over each edge's carriers at 300 K", "program": "Our DFT code and BoltzTraP2 26.3.1"}, "notes": ["A carrier's mass is the harmonic mean over directions.", "The distance to the next band is the least at one k-point, among the states within 0.1 eV of the edge.", "Real 4f levels, which are left out, can lie within the gap, and then take the place of a band edge.", "Coordinates of k are in the reciprocal axes of the conventional cell.", "The remaining notes are on the crystal's structure and ground state.", "Nd is calculated as trivalent, with its 4f electrons held in the core, so their moment and levels are left out. Its PAW file is pslibrary's, regenerated with an added f projector that was set by agreement with VASP.", "The gap in r²SCAN is usually too narrow, but the 4f levels that are left out, above all Pr's and Tb's, can really lie inside a wide gap, and make the real one narrower still."], "caution": "Some of these results are doubtful; see the notes after them.", "structure": {"cell": {"a": 4.006, "c": 7.144}, "sites": [["Nd", "1a", 0, 0, 0], ["Nd", "1b", "1/3", "2/3", 0.3901], ["O", "1a", 0, 0, 0.3428], ["N", "1b", "1/3", "2/3", 0.0707], ["Cl", "1c", "2/3", "1/3", 0.6857]], "relaxed_in": "r²SCAN", "starting_structure": "a calculated one from the Alexandria database"}, "values": {"electron_mass_mₑ": 0.5, "electron_masses_by_direction_mₑ": {"in the ab plane": 0.4, "along c": 1.1}, "electron_density_of_states_mass_mₑ": 0.86, "effective_density_of_conduction_states_at_300_K_per_cm3": 2e+19, "conduction_bottom_at": "K", "distance_to_the_next_conduction_band_eV": 1.69, "hole_mass_mₑ": 4.2, "hole_masses_by_direction_mₑ": {"in the ab plane": 3.0, "along c": 20}, "hole_density_of_states_mass_mₑ": 16, "effective_density_of_valence_states_at_300_K_per_cm3": 1.7e+21, "valence_top_at": "near k = (0.27, 0.27, 0.5)", "distance_to_the_next_valence_band_eV": 0.04}, "ground_state": {"method": "r²SCAN", "program": "our DFT code", "energy_above_hull_meV_per_atom": 0, "magnetic_order_without_4f_moments": "none"}, "notes_on_the_results": {"on_the_method": {"known_error": "We have no test on bands as narrow as its holes', whose masses depend strongly on the functional, and whose real carriers often hop as small polarons."}}, "run_times": {"this_property": ["Our DFT code, r²SCAN single point with band energies, 6 runs (5 atoms, 144 k-points): from 10 s (bands at 1 k-point) to 24 s (bands at 258 k-points) on 4 vCPUs (Intel Xeon), summing to 1.8 min.", "BoltzTraP2, band interpolation and Boltzmann transport (5 atoms, 3 bands, 544 irreducible k-points): 9 s on 4 vCPUs (Intel Xeon).", "Together these used 7.7 vCPU-minutes."]}}